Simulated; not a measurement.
{"formula": "Zr6Co5Cu", "space_group": "Immm", "property": "magnetocrystalline anisotropy and orbital moments", "method": {"name": "r²SCAN with spin–orbit coupling, in the projected form, by second variation, summed by tetrahedra", "program": "dft", "known_error": "On 20 ferromagnetic metals in our tests, given their measured structures and orders, it had the measured easy direction for 16 and the anisotropy constant within a factor of two for 10, but another order can reverse its sign. r²SCAN has no unique form for spins that can tilt. On 60 random magnets with small cells, in the DFT code but with smearing, older PAW data and coarser k-meshes, the spin–orbit part in its multicollinear form, which we trust less, differed from the projected form's by a median of 21%, and had the other sign for 6. In the projected form, second variation came within 10% of self-consistent runs for 56 of the 58 of those that had both."}, "notes": ["The anisotropy is for 0 K, and includes the dipolar energy. We haven't tested the orbital moments against measurements.", "An element's sites are numbered as they come in the structure.", "The remaining notes are on the crystal's structure and ground state.", "r²SCAN puts the magnetic metals Cr, Fe and Co too low in energy beside many of their compounds, so one that has been made can seem unstable, most of all where that element is among its competing phases.", "r²SCAN can give a metal moments that are too large, or that the real one lacks, and can choose the wrong order."], "caution": "Some of these results are doubtful; see the notes after them.", "values": {"anisotropy_constant_MJ_per_m3": 0.014, "anisotropy_energy_meV_per_magnetic_atom": 0.0035, "easy_axis": "a", "hard_axis": "c", "direction_is_clear_of_the_k_point_error": false, "spin_magnetisation_T": 0.25, "orbital_moments_μB": {"spins along a": {"Zr1": -0.015, "Zr2": -0.011, "Co1": 0.056, "Co2": 0.055, "Co3": 0.056, "Cu": 0.006}, "spins along b": {"Zr1": -0.012, "Zr2": -0.012, "Co1": 0.055, "Co2": 0.055, "Co3": 0.057, "Cu": 0.007}}}, "structure": {"cell": {"a": 4.554, "b": 6.435, "c": 13.659}, "sites": [["Zr", "4g", 0, 0.2477, 0], ["Zr", "8l", 0, 0.2509, 0.3324], ["Co", "2b", 0, 0.5, 0.5], ["Co", "4i", 0, 0, 0.1665], ["Co", "4j", 0.5, 0, 0.3337], ["Cu", "2c", 0.5, 0.5, 0]], "relaxed_in": "r²SCAN", "starting_structure": "a guess, made by putting other elements into a known structure and scaling its cell"}, "ground_state": {"method": "r²SCAN", "program": "dft", "energy_above_hull_meV_per_atom": 18, "magnetic_order": "ferromagnetic"}, "notes_on_the_results": {"notes": ["Spin–orbit coupling is added to the collinear state by second variation. In r²SCAN the spin moments within atomic spheres are Zr1 −0.27, Zr2 −0.24, Co1 1.52, Co2 1.54, Co3 1.52, Cu −0.08 μB.", "The easiest direction comes out as a. Spins along b cost 0.0035 meV per magnetic atom more, and along c, the hardest, 0.0037. The barrier between the first two is K = 0.0141 MJ/m³, to within about 0.0314 from the k-points and how they are summed. K is too near its error, so which direction is easier isn't settled.", "In meV per magnetic atom, the energy along b less that along a is made of +0.0044 from spin–orbit coupling in second variation with smearing, −0.0015 from removing the smearing and +0.0006 from the dipolar fields between the atoms (without a sample's shape). Half the change in each element's spin–orbit energy is Zr +0.0051, Co −0.0004, Cu −0.0005. That splits what two elements cause together equally between them, and would add up to the first part if second order were exact.", "Orbital moments are means over a site's atoms, projected on orthogonalised (Löwdin) atomic orbitals, in second variation, and positive where parallel to the atom's spin.", "The anisotropy field 2|K|/M would be 0.142 T and the hardness 0.53, but no field, magnetic hardness or energy product is given as a value, since K's sign isn't settled.", "The dipolar part is summed over the spin density of the run without spin–orbit coupling. It leaves out each atom's field on itself, taking an atom to be all the points that lie nearest to it.", "In its projected form, r²SCAN sees the spin density only along the direction that is being tested, so a tilt of the spins away from that direction has no exchange field.", "The finest k-mesh has 1,944 points. The directions' energies are summed on it by tetrahedra, which have no smearing but converge more slowly with the k-mesh. The density, the spin and orbital moments and the elements' shares have a Gaussian smearing of 0.1 eV. The PAW data and the cutoff, of 561 eV, are the defaults of the DFT code."]}, "run_times": {"this_property": ["r²SCAN single point (12 atoms, 243 k-points, spin-polarised): 18 s on 8 vCPUs (Intel Xeon).", "NumPy and SciPy, dipolar sum over the spin density: 5 s on 8 vCPUs (Intel Xeon).", "r²SCAN single point with force-theorem magnetic anisotropy, continued from the converged state (12 atoms, 243 k-points, 1,944-point k-mesh for the non-self-consistent bands, spin-polarised): 2.7 min on 8 vCPUs (Intel Xeon).", "Together these used 24 vCPU-minutes."]}}